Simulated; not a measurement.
{"formula": "Zr2Co15Ni2", "space_group": "R-3m", "property": "orbital make-up of the electronic states", "method": {"name": "r²SCAN, with Löwdin's projections of the states", "program": "our DFT code", "known_error": "In our tests on 61 crystals, our DFT code and VASP agreed within 0.05 eV on a centre and 1 point on a share nine times in ten, but another choice of orbitals often changes a share by 10 to 60% of itself, and typically moves a centre by 0.1 eV, or by 0.3 for an early metal's d and 0.7 for a metal's p."}, "notes": ["Our DFT code projects the states on free atoms' orbitals, made orthogonal by Löwdin's method, and our own script averages over energy, so counts and shares are approximate.", "A shell's centre is the mean energy of the middle 80% of its filled states, over all its element's atoms, and its marks are the means around their 10% and 90% points. Its count includes its share of the bonds, so a formally empty shell has one too.", "Energies are from the Fermi level, and states are counted down to −12 eV, or −17 for Zr 4d. A shell may have gaps between its marks, so its centre is a mean and needn't be a level. Weight in a distant band can pull a mark far out, and the centre too.", "Densities of states are of both spins, and are converged to about 5%, except beside narrow peaks and in dips. Those at the Fermi level are averaged over about 0.1 eV, so beside a steep edge they take in its tail.", "The rest of the states lies in shells that aren't named, such as most elements' outer s, or in no orbital, as between the atoms. Most metals' empty p shells aren't projected on, so their neighbours' counts and shares take in part of that weight.", "The remaining notes are on the crystal's structure and ground state.", "r²SCAN puts the magnetic metals Cr, Fe and Co too low in energy beside many of their compounds, so one that has been made can seem unstable, most of all where that element is among its competing phases.", "r²SCAN can give a metal moments that are too large, or that the real one lacks, and can choose the wrong order."], "values": {"filled_shells": {"Zr 4d": {"electrons_per_atom": 3.1, "centre_eV": -2.8, "lower_mark_eV": -5.3, "upper_mark_eV": -0.6}, "Co 3d": {"electrons_per_atom": 7.8, "centre_eV": -2.96, "lower_mark_eV": -5.0, "upper_mark_eV": -1.0}, "Ni 3d": {"electrons_per_atom": 8.8, "centre_eV": -2.18, "lower_mark_eV": -4.1, "upper_mark_eV": -0.7}}, "states_at_the_fermi_level_per_eV_per_atom": 0.78, "mean_states_per_eV_per_atom_in_ranges_from_the_fermi_level": {"−1.5 to 0 eV": 0.94, "−0.3 to 0 eV": 0.8, "0 to 0.3 eV": 0.91, "0 to 1.5 eV": 1.13}, "shares_at_the_fermi_level_percent": {"Co 3d": 72, "Ni 3d": 8, "Zr 4d": 8, "the rest": 12}, "states_at_the_fermi_level_per_eV_per_atom_of_its_element": {"Zr 4d": 0.61, "Co 3d": 0.71, "Ni 3d": 0.62}}, "structure": {"cell": {"a": 8.137, "c": 11.989}, "sites": [["Zr", "6c", 0, 0, 0.3347], ["Co", "9d", 0.5, 0, 0.5], ["Co", "18f", 0.2981, 0, 0], ["Co", "18h", 0.1652, 0.8348, 0.4876], ["Ni", "6c", 0, 0, 0.0997]], "relaxed_in": "r²SCAN", "starting_structure": "a calculated one from the Alexandria database"}, "ground_state": {"method": "r²SCAN", "program": "our DFT code", "energy_above_hull_meV_per_atom": 55, "magnetic_order": "ferromagnetic"}, "notes_on_the_results": {"notes": ["Within 1.5 eV of the Fermi level the density of states, per eV and atom and averaged over about 0.1 eV, is highest (1.46) at the lower end of that range. Within 1.5 eV of the Fermi level it is lowest (0.65) at the upper end of that range."]}, "run_times": {"this_property": ["Our DFT code, r²SCAN single point with density of states (19 atoms, 6×6×6 k-mesh, 11×11×11 k-mesh for the density of states, spin-polarised): 62 s on 16 vCPUs (AMD EPYC)."]}}